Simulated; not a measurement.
{"formula": "NiSeO2", "space_group": "Pm", "property": "band gap", "method": {"name": "HSE06, without phonons or spin–orbit coupling", "program": "dft", "known_error": "In our tests HSE06 left no gap in two magnets that are measured to have one of about 1 eV or more."}, "notes": ["The calculation keeps the crystal's symmetry, so it could miss a gap that needs orbitals or charges to order, or atoms to pair.", "The remaining notes are on the crystal's structure and ground state.", "r²SCAN+U can choose the wrong magnetic order, or give one to a crystal that really has none."], "caution": "The crystal's structure or ground state is in some doubt; see the notes after the results.", "structure": {"cell": {"a": 5.593, "b": 3.027, "c": 6.754, "beta": 110.89}, "sites": [["Ni", "1a", 0, 0, 0], ["Ni", "1b", 0.3822, 0.5, 0.3575], ["Se", "1a", 0.753, 0, 0.4288], ["Se", "1b", 0.4285, 0.5, 0.8339], ["O", "1a", 0.1626, 0, 0.3117], ["O", "1a", 0.9429, 0, 0.6882], ["O", "1b", 0.281, 0.5, 0.0241], ["O", "1b", 0.7481, 0.5, 0.9881]], "relaxed_in": "r²SCAN+U (U = 2.4 eV on Ni)", "starting_structure": "a calculated one from the Alexandria database"}, "values": {"band_gap_eV": 0.0, "sizes_of_the_largest_moments_within_atomic_spheres_μB": {"Ni": 1.67, "O": 0.19}}, "ground_state": {"method": "r²SCAN+U", "program": "dft", "energy_above_hull_meV_per_atom": 328, "band_gap_eV": 0.0, "magnetic_order": "antiferromagnetic"}, "notes_on_the_results": {"notes": ["The remaining notes are on the crystal's structure and ground state.", "The crystal comes out as a metal with its U, which suits insulators: a U favours moments, and an order of charges or orbitals that would open a gap can be missed."]}, "run_times": {"this_property": ["HSE06 single point with band energies, 2 runs (16 atoms, 72 k-points, bands at 10 k-points, spin-polarised): 12 to 16 min each on 16 vCPUs (AMD EPYC).", "PBEsol+U single point, 2 runs (16 atoms, 12 k-points, spin-polarised): 12 to 13 s each on 4 vCPUs (AMD EPYC).", "PBEsol+U search for the lowest filling of the orbitals (16 atoms, 12 k-points, spin-polarised, light settings): 36 s on 4 vCPUs (AMD EPYC).", "Together these used 7.5 vCPU-hours."]}}